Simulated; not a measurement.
{"formula": "La7Co3", "space_group": "P6_3mc", "property": "relaxed structure and formation energy", "method": {"name": "r²SCAN", "program": "dft", "known_error": "On alloys and other crystals with few anions or none in our tests, it missed measured formation enthalpies by 0.05 eV per atom and volumes by 1.5% on average. Its competing phases and elements may have used any of our builds. Put on one zero, their energies agreed within 0.13 meV per atom in nine of ten, but about one magnetic run in fifty ended in another state."}, "notes": ["A learned potential took the relaxation's first steps, and DFT finished it. No distortion of lower symmetry was looked for, except any that an order of spins or orbitals brings, so the crystal may be unstable against one.", "The hull is built from a list of measured and predicted phases of these elements, in the same method. Most of those were relaxed by a learned potential and then loosely by DFT, which in a few left the potential's cell as it was.", "In our tests the cohesive energies of 22 transition metals missed by 0.4 eV per atom on average, and a compound carries its elements' errors in proportion.", "The states at the Fermi level are averaged over about 0.1 eV.", "A label such as La1 counts that element's sites, in the structure's order.", "The formation energy is relative to double hcp La and ferromagnetic fcc Co (lower in r²SCAN than its usual form).", "Our list of phases has no other structure of this formula, so none was compared.", "r²SCAN puts the magnetic metals Cr, Fe and Co too low in energy beside many of their compounds, so one that has been made can seem unstable, most of all where that element is among its competing phases. In our tests, the formation energies of CoSb, Co₂P, Zr₂Co, HfCo₂, FeGe, FeSi and Cr₃Si lay about 0.1 to 0.2 eV per atom above measured ones, but those of Pt's alloys with Cr or Fe (CrPt₃, FePt, FePt₃ and Fe₃Pt) lay about as far below."], "values": {"formation_energy_eV_per_atom": 0.01, "energy_above_hull_meV_per_atom": 67, "cohesive_energy_eV_per_atom": 4.16, "band_gap_eV": 0.0, "states_at_fermi_level_per_eV_per_atom": 0.99, "unenhanced_sommerfeld_coefficient_mJ_per_K2_per_mol_of_atoms": 2.32, "density_g_per_cm3": 7.0, "volume_Å3_per_atom": 27.25, "magnetic_order": "none", "dimensions_of_bonding": 3, "is_polar": true, "nearest_neighbours_Å": {"La–Co": 2.74}, "neighbours": {"La1": "3 Co at 2.90 Å and 9 La (3 at 3.44, 3 at 3.64 and 3 at 3.94 Å)", "La2": "4 Co (2 at 2.74, 1 at 3.37 and 1 at 3.60 Å, the nearest two 157° apart) and 11 La at 3.61 to 3.94 Å", "La3": "4 Co (2 at 2.77 and 2 at 3.60 Å, the nearest two 103° apart) and 10 La at 3.44 to 3.81 Å", "Co": "9 La (5 at 2.74 to 2.90 and 4 at 3.37 to 3.60 Å)"}, "lowest_mixture_of_other_formulas": [{"formula": "La4Co", "space_group": "I4_1/amd", "share_of_atoms": 0.667, "formation_energy_eV_per_atom": -0.05, "structure_is_from": "Alexandria"}, {"formula": "LaCo", "space_group": "P6_3/mmc", "share_of_atoms": 0.333, "formation_energy_eV_per_atom": -0.07, "structure_is_from": "our own calculations"}], "energy_above_that_mixture_meV_per_atom": 67}, "structure": {"cell": {"a": 9.722, "c": 6.657}, "sites": [["La", "2b", "1/3", "2/3", 0], ["La", "6c", 0.1238, 0.8762, 0.2632], ["La", "6c", 0.4639, 0.5361, 0.5651], ["Co", "6c", 0.1842, 0.8158, 0.7811]], "relaxed_in": "r²SCAN", "before_relaxation": {"source": "a calculated one from the Open Quantum Materials Database", "space_group": "P6_3mc", "cell": {"a": 9.85, "c": 6.485}, "sites": [["La", "2b", "1/3", "2/3", 0], ["La", "6c", 0.1251, 0.8749, 0.2391], ["La", "6c", 0.4618, 0.5382, 0.5525], ["Co", "6c", 0.1861, 0.8139, 0.7747]]}}, "notes_on_the_results": {"notes": ["The relaxed crystal is itself among the listed phases, one built by analogy with a form of La₇Ni₃.", "No lower state came from starting with parallel or opposed spins."]}, "run_times": {"relaxation_and_ground_state": ["The learned potential PET-OMat, first guess at the structure, which DFT may not use (20 atoms): 7 s on 4 vCPUs (Intel Xeon).", "r²SCAN single point, 2 runs (20 atoms): 67 s (96 k-points, light settings) and 4.3 min (36 k-points, spin-polarised) on 4 vCPUs (Intel Xeon).", "r²SCAN single point, 18 runs: from 18 s to 2.9 min (both of those: 20 atoms, 96 k-points, spin-polarised, light settings) on 16 vCPUs, summing to 19 min.", "r²SCAN relaxation (20 atoms, 96 k-points, 7 steps): 58 s on 16 vCPUs (Intel Xeon).", "r²SCAN single point with band energies (20 atoms, 96 k-points, bands at 68 k-points): 24 s on 16 vCPUs (AMD EPYC).", "Together these used 5.9 vCPU-hours."]}}